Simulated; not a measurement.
{"formula": "WPd6In", "space_group": "P4/mmm", "property": "relaxed structure and formation energy", "method": {"name": "r²SCAN", "program": "dft", "known_error": "On alloys and other crystals with few anions or none in our tests, it missed measured formation enthalpies by 0.05 eV per atom and volumes by 1.5% on average. Its competing phases and elements may have used any of our builds. Put on one zero, their energies agreed within 0.13 meV per atom in nine of ten, but about one magnetic run in fifty ended in another state."}, "notes": ["A learned potential took the relaxation's first steps, and DFT finished it. No distortion of lower symmetry was looked for, except any that an order of spins or orbitals brings, so the crystal may be unstable against one.", "The values with spin–orbit coupling rest on a further run, with no atom moved and the spins started along c. All the others leave it out.", "The hull is built from a list of measured and predicted phases of these elements, in the same method. Most of those were relaxed by a learned potential and then loosely by DFT, which in a few left the potential's cell as it was.", "In our tests the cohesive energies of 22 transition metals missed by 0.4 eV per atom on average, and a compound carries its elements' errors in proportion.", "The states at the Fermi level are averaged over about 0.1 eV.", "A label such as Pd1 counts that element's sites, in the structure's order.", "The formation energy is relative to bcc W, fcc Pd (ferromagnetic in r²SCAN, unlike the real metal; the moments lower that metal by about 10 meV per Pd atom) and tetragonal In.", "Our list of phases has no other structure of this formula, so none was compared."], "caution": "Some of these results are doubtful; see the notes after them.", "values": {"formation_energy_eV_per_atom": -0.247, "energy_above_hull_meV_per_atom": 50, "cohesive_energy_eV_per_atom": 4.62, "band_gap_eV": 0.0, "states_at_fermi_level_per_eV_per_atom": 0.55, "unenhanced_sommerfeld_coefficient_mJ_per_K2_per_mol_of_atoms": 1.3, "density_g_per_cm3": 12.63, "volume_Å3_per_atom": 15.41, "magnetic_order": "ferromagnetic", "kind_of_order_is_decided_in_this_method": false, "net_moment_μB_per_formula_unit": 0.73, "formation_energy_with_spin_orbit_eV_per_atom": -0.245, "band_gap_with_spin_orbit_eV": 0.0, "dimensions_of_bonding": 3, "is_polar": false, "nearest_neighbours_Å": {"Pd–Pd": 2.72, "W–Pd": 2.72, "Pd–In": 2.78}, "neighbours": {"W": "12 Pd (8 at 2.72 and 4 at 2.78 Å) [cuboctahedron]", "Pd1": "8 Pd at 2.72 Å and 4 W at 2.78 Å [cuboctahedron]", "Pd2": "4 In at 2.78 Å and 8 Pd at 2.88 Å [cuboctahedron]", "Pd3": "2 W at 2.72 Å, 8 Pd (2 at 2.72, 4 at 2.78 and 2 at 2.88 Å) and 2 In at 2.88 Å [cuboctahedron]", "In": "12 Pd (4 at 2.78 and 8 at 2.88 Å) [cuboctahedron]"}, "shortest_distances_of_other_pairs_Å": {"W–W": 3.94, "In–In": 3.94, "W–In": 3.98}, "lowest_mixture_of_other_formulas": [{"formula": "Pd3In", "space_group": "I4/mmm", "share_of_atoms": 0.5, "formation_energy_eV_per_atom": -0.503, "structure_is_from": "the Materials Project"}, {"formula": "WPd8", "space_group": "I4/mmm", "share_of_atoms": 0.422, "formation_energy_eV_per_atom": -0.107, "structure_is_from": "Alexandria"}, {"formula": "W", "share_of_atoms": 0.078}], "energy_above_that_mixture_meV_per_atom": 50}, "structure": {"cell": {"a": 3.936, "c": 7.954}, "sites": [["W", "1a", 0, 0, 0], ["Pd", "1c", 0.5, 0.5, 0], ["Pd", "1d", 0.5, 0.5, 0.5], ["Pd", "4i", 0, 0.5, 0.236], ["In", "1b", 0, 0, 0.5]], "relaxed_in": "r²SCAN", "before_relaxation": {"source": "a calculated one from the Alexandria database", "space_group": "P4/mmm", "cell": {"a": 3.978, "c": 8.013}, "sites": [["W", "1a", 0, 0, 0], ["Pd", "1c", 0.5, 0.5, 0], ["Pd", "1d", 0.5, 0.5, 0.5], ["Pd", "4i", 0, 0.5, 0.2357], ["In", "1b", 0, 0, 0.5]]}}, "notes_on_the_results": {"notes": ["The magnetic order is undecided, since the lowest states are too close to rank with confidence. DFT often gives a metal weak moments that the real one lacks, so this one's may not be real.", "Its states at the Fermi level have no value with spin–orbit coupling, since the ground state and the further runs with it and without it don't all have the same net moment, which may or may not be the coupling's doing.", "The moments vanish in a run with spin–orbit coupling, so the magnetic order that is given may exist only without it."]}, "run_times": {"relaxation_and_ground_state": ["The learned potential PET-MAD, first guess at the structure, which DFT may not use (8 atoms): 12 s on 4 vCPUs (AMD EPYC).", "r²SCAN single point, 10 runs: from 12 s (8 atoms, 64 k-points, spin-polarised) to 66 s (16 atoms, 150 k-points, spin-polarised, light settings) on 4 vCPUs (Intel Xeon), summing to 5.2 min.", "r²SCAN single point, 4 runs (16 atoms, spin-polarised): from 13 s (150 k-points, light settings) to 25 s (392 k-points) on 16 vCPUs (Intel Xeon), summing to 73 s.", "r²SCAN relaxation (8 atoms, 294 k-points, spin-polarised, 5 steps): 12 s on 16 vCPUs (Intel Xeon).", "r²SCAN single point with band energies (8 atoms, 784 k-points, bands at 186 k-points, spin-polarised): 12 s on 16 vCPUs (Intel Xeon).", "r²SCAN single point with density of states (8 atoms, 144 k-points, 1,152-point k-mesh for the density of states, spin-polarised): 17 s on 16 vCPUs (Intel Xeon).", "r²SCAN+SOC single point with density of states, 2 runs (8 atoms, 144 k-points, 1,152-point k-mesh for the density of states): 36 to 60 s each on 16 vCPUs (Intel Xeon).", "r²SCAN+SOC single point with density of states (8 atoms, 144 k-points, 1,152-point k-mesh for the density of states): 5.1 min on 16 vCPUs (Intel Xeon).", "Together these used 2.7 vCPU-hours."]}}